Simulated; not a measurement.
{"formula": "Cr2IrPt", "space_group": "Pmm2", "property": "Bader charges", "method": {"name": "r²SCAN, with Bader's analysis of the density", "program": "our DFT code", "known_error": "In our tests on over 100 crystals, our DFT code's and VASP's mean charges of an element differed by 0.01 e in the median, and by about 0.3 e at most, in perchlorates, where our DFT code's match a calculation with all the electrons."}, "notes": ["A Bader charge is not an oxidation state: in a salt it's usually smaller, and in an alloy it also counts how the atoms share the space.", "Our own script averages the atoms' charges, and gives any maximum of the density on a bond between two like atoms of a non-metal or metalloid to those atoms.", "Electrons between the atoms, as in an electride, count as an atom's unless the density has a maximum there.", "The values leave out spin–orbit coupling.", "The remaining notes are on the crystal's structure and ground state.", "r²SCAN puts the magnetic metals Cr, Fe and Co too low in energy beside many of their compounds, so one that has been made can seem unstable, most of all where that element is among its competing phases.", "r²SCAN can give a metal moments that are too large, or that the real one lacks, and can choose the wrong order.", "r²SCAN's large moments on Cr made several metals' volumes over 5% too large in our tests."], "values": {"mean_charges_e": {"Cr": 0.97, "Ir": -0.96, "Pt": -0.97}, "mean_basin_volumes_Å3": {"Cr": 9.8, "Ir": 18.2, "Pt": 18.1}}, "structure": {"cell": {"a": 2.73, "b": 4.369, "c": 4.685}, "sites": [["Cr", "1a", 0, 0, 0], ["Cr", "1b", 0, 0.5, 0.3512], ["Ir", "1c", 0.5, 0, 0.4984], ["Pt", "1d", 0.5, 0.5, 0.8513]], "relaxed_in": "r²SCAN", "starting_structure": "a calculated one from the Alexandria database"}, "ground_state": {"method": "r²SCAN", "program": "our DFT code", "energy_above_hull_meV_per_atom": 63, "magnetic_order": "antiferromagnetic"}, "run_times": {"this_property": ["Our DFT code, r²SCAN single point with Bader charges (8 atoms, 891 k-points, spin-polarised): 31 s on 16 vCPUs (AMD EPYC)."]}}